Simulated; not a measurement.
{"step": "CH3CH2C* → CH3CHC* + H*", "face": "Rh(100)", "about": "Part of a network of reactions for the thermal atomic layer deposition of Rh on itself. The slab was cut from the crystal at rev-vdW-DF2's lattice (a = 3.811 Å), and is 7.6 Å thick, with its lowest 60% of atoms held. In rev-vdW-DF2 its surface energy is 14% above that of the lowest face that was tried, (111). In rev-vdW-DF2's tests of this slab with Cl, CO and an adatom, a finer k-mesh than the energies' moved an energy of adsorption by up to 0.01 eV (0.6%), a wider cell (where the site was the same) by 0.007 eV (0.4%), and more held layers by 0.02 eV (1.1%), where the percentages are of those energies' mean size.", "method": "Plane-wave PAW DFT in our DFT code. rev-vdW-DF2 made the structures and vibrations, from starts that learned potentials proposed, and r²SCAN+rVV10, optB88-vdW and RPBE are single points on those structures. optB88-vdW is close kin to rev-vdW-DF2, so their agreement shows little, and RPBE has no dispersion, so it binds large fragments too weakly. A star marks what is adsorbed. Each fragment is alone in its cell on a clean face, where a film that grows is crowded and rough. Energies are electronic, with no zero-point energy unless they say so. The slab is Rh80, with its lowest 48 atoms held, in a cell of 1.16 nm² by 25 Å, with a dipole correction. Its k-mesh is 2×2 shifted for structures and 3×3 for energies, which are extrapolated from a Gaussian smearing of 0.2 eV. Each energy had a search for lower electronic states. rev-vdW-DF2's also tested for a magnet, and the other methods have spin only where it found one. Wavenumbers are with the slab held still, so by the reduced mass the stretch of a bond to one of its atoms is too low, by up to about half where that atom is much the lighter. Reactants and products are each at their lowest found, and apart, from runs that aren't among those timed here. Atoms count as bonded within 1.22 times the sum of their covalent radii plus 0.1 Å, and hollows of different stacking aren't told apart.", "search": "The learned potential PET-MAD began 18 scans and 40 guesses with the bonds half made, and refined the lowest, which it also tried at 24 other places. Another learned potential climbed from 32 copies of the lowest tops. DFT tried 1 of the lowest paths, and a lower one may exist. Moves between sites and conformers are taken to be faster than the step. One calculator jumped between all these structures, which is the likely cause of any warning on its trajectory's energy.", "known_errors": ["Against 15 barriers of small molecules on Ru, Rh, Ir and NiAl, derived from measurements (three are those of functionals that match molecular beams, one of them RPBE), the mean absolute error was 0.41 eV (46% of the mean size) in rev-vdW-DF2, 0.50 (55%) in r²SCAN+rVV10, 0.35 (39%) in optB88-vdW and 0.16 (18%) in RPBE. On average rev-vdW-DF2 put the 7 from the gas 0.56 eV (77%) too low, the 5 splittings on the surface 0.29 eV (31%) too low and the 3 recombinations 0.28 eV (22%) too high. In rev-vdW-DF2, 29 differences between them of over 0.2 eV (0.87 on average) were 58% off, and 86% had the right sign. So rev-vdW-DF2 missed our pass mark (0.2 eV and 25%, with differences under 50% off and 85% right in sign). RPBE met it. Trends between faces are barely tested. No measured case had a halogen, a precursor or a large ligand, or was on Mo or a silicide.", "A random 162 steps were searched again on PET-MAD alone, about three times as hard and from another seed. In rev-vdW-DF2 its top was over 0.1 eV lower (about 14% of a typical barrier) in 24, and that much higher in 11. Only 10 of the lower ones were converged saddles that lead to the products, and those were at most 0.5 eV lower.", "As a test of the program alone, VASP made r²SCAN+rVV10 single points on the same structures for 1099 steps of smaller fragments without spin. Its barriers differed from our DFT code's by a mean 0.004 eV (0.6% of their mean size), and by at most 0.03."], "outcome": "The top is a saddle that was converged on DFT's forces, with a negative curvature along its mode. DFT relaxations from its two sides gave the structures before and after it. Those could stop at 0.05 eV/Å, so either may be a shelf and no true minimum.", "top_above_the_reactants_eV": {"rev-vdW-DF2": 0.6, "r²SCAN+rVV10": 0.57, "optB88-vdW": 0.67, "RPBE": 0.74, "range": "0.17 eV, 26% of their mean size (0.10 eV without RPBE)"}, "reaction_energy_eV": {"rev-vdW-DF2": 0.04, "r²SCAN+rVV10": -0.04, "optB88-vdW": 0.09, "RPBE": 0.2, "range": "0.24 eV, of values near zero (0.13 eV without RPBE)", "signs": "differ"}, "rates": {"about": "By transition-state theory, at kT/h over the highest in free energy of the top and the two sides, with no tunnelling, diffusion or count of equivalent paths. Where two fragments meet, a constant is per site, and is to be multiplied by both coverages. The adsorbate's atoms vibrate harmonically on a rigid slab, with imaginary modes and those under 50 cm⁻¹ raised to that, which understates the entropy of what is loosely bound.", "°C": [200, 300, 400], "forward": {"rev-vdW-DF2_zero_point_change_to_the_top_eV": -0.15, "rev-vdW-DF2_prefactor_over_the_top_at_300_°C_per_s": "4.3e+12", "log10_rate_constant_per_s": {"rev-vdW-DF2": [7.7, 8.6, 9.3], "r²SCAN+rVV10": [8.0, 8.9, 9.5], "optB88-vdW": [7.0, 8.0, 8.8], "RPBE": [6.3, 7.5, 8.3], "range": [1.7, 1.4, 1.2], "range_without_RPBE": [1.0, 0.9, 0.7]}}, "backward": {"rev-vdW-DF2_zero_point_change_to_the_top_eV": 0.01, "rev-vdW-DF2_prefactor_over_the_top_at_300_°C_per_s": "6.7e+12", "log10_rate_constant_per_s": {"rev-vdW-DF2": [6.6, 7.8, 8.5], "r²SCAN+rVV10": [6.2, 7.4, 8.2], "optB88-vdW": [6.5, 7.6, 8.4], "RPBE": [7.0, 8.0, 8.8], "range": [0.8, 0.6, 0.6], "range_without_RPBE": [0.4, 0.4, 0.3]}}}, "in_rev-vdW-DF2": {"apart": {"CH3CH2C*": "C to 4 Rh", "CH3CHC*": "C to 4 Rh; C to 1 Rh", "H*": "H to 2 Rh"}, "along_the_path": {"before": {"eV_against_the_top_on_the_structures_mesh": -0.59, "parting_C2–H4_Å": 1.11, "bonded": "C to 4 Rh"}, "top": {"eV_against_the_top_on_the_structures_mesh": 0.0, "parting_C2–H4_Å": 1.62, "bonded": "C to 4 Rh; C to 1 Rh; H to 1 Rh"}, "after": {"eV_against_the_top_on_the_structures_mesh": -0.57, "parting_C2–H4_Å": 2.69, "bonded": "C to 4 Rh; C to 1 Rh; H to 2 Rh"}}, "at_the_top": {"bonds_to_the_slab_Å": {"C1–Rh(s)": [2.1, 2.1, 2.11, 2.12], "C2–Rh(s)": [2.27], "H4–Rh(s)": [1.63]}, "own_bonds_Å": {"C1–C2": 1.45, "C2–H3": 1.1, "C2–C5": 1.52, "C5–H6": 1.1, "C5–H7": 1.1, "C5–H8": 1.1}, "bader_charge_e": -0.31, "bader_charges_e": {"C1": -0.41, "C2": -0.03, "H3": 0.05, "H4": -0.02, "C5": 0.03, "H6": 0.02, "H7": 0.02, "H8": 0.02}, "work_function_eV": {"clean": 5.37, "with_it": 4.83}, "d_band_centre_of_the_bonded_atoms_when_clean_eV": -1.69, "largest_move_of_a_slab_atom_Å": 0.22, "wavenumbers_cm-1": "802i 89 111 169 230 264 346 414 497 509 886 965 1033 1054 1155 1296 1346 1414 1424 1861 2922 2971 2990 3017", "structure_Å": "C1 0.00 0.00 0.98; C2 -0.54 -0.62 2.18; H3 0.13 -1.33 2.68; H4 -1.50 -1.85 1.76; C5 -1.43 0.15 3.13; H6 -0.79 0.81 3.75; H7 -2.15 0.78 2.59; H8 -1.98 -0.53 3.80; Rh(s) -1.38 -1.38 0.21; Rh(s) -1.31 1.36 0.03; Rh(s) 1.36 -1.32 0.03; Rh(s) 1.34 1.34 0.08"}}, "run_times": ["a search for a fragment's poses with the learned potential PET-MAD (88 atoms): 419 s on 16 vCPUs (AMD EPYC).", "a search for a step's saddles with the learned potential PET-MAD (88 atoms): 713 s on 16 vCPUs (Intel Xeon).", "rev-vdW-DF2 search for a saddle and its ends in our DFT code, with the learned potential PET-MAD choosing the steps (88 atoms): 633 s on 16 vCPUs (Intel Xeon).", "rev-vdW-DF2 relaxation of a slab in our DFT code (80 atoms): 67 s on 16 vCPUs (Intel Xeon).", "rev-vdW-DF2 single point on a slab in our DFT code, with a search for lower electronic states, 3 runs (80 to 88 atoms): 36 to 509 s each on 16 vCPUs (AMD EPYC).", "r²SCAN+rVV10 single point on a slab in our DFT code, with a search for lower electronic states, 2 runs (80 to 88 atoms): 157 to 344 s each on 16 vCPUs (AMD EPYC, Intel Xeon).", "optB88-vdW single point on a slab in our DFT code, with a search for lower electronic states, 2 runs (80 to 88 atoms): 105 to 129 s each on 16 vCPUs (Intel Xeon).", "RPBE single point on a slab in our DFT code, with a search for lower electronic states, 2 runs (80 to 88 atoms): 45 to 153 s each on 16 vCPUs (AMD EPYC, Intel Xeon).", "searches for saddles and their ends with a learned potential, and not DFT (88 atoms): 11 s on one shared H100.", "rev-vdW-DF2 force constants of an adsorbate by finite differences in our DFT code, 2 runs (88 atoms): 530 to 748 s each on 16 vCPUs (AMD EPYC)."]}